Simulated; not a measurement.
{"formula": "NbCu2Zn", "space_group": "P4/mmm", "property": "Bader charges", "method": {"name": "r²SCAN, with Bader's analysis of the density", "program": "our DFT code", "known_error": "In our tests on over 100 crystals, our DFT code's and VASP's mean charges of an element differed by 0.01 e in the median, and by about 0.3 e at most, in perchlorates, where our DFT code's match a calculation with all the electrons."}, "notes": ["A Bader charge is not an oxidation state: in a salt it's usually smaller, and in an alloy it also counts how the atoms share the space.", "Our own script averages the atoms' charges, and gives any maximum of the density on a bond between two like atoms of a non-metal or metalloid to those atoms.", "Electrons between the atoms, as in an electride, count as an atom's unless the density has a maximum there."], "values": {"mean_charges_e": {"Nb": 0.68, "Cu": -0.41, "Zn": 0.14}, "mean_basin_volumes_Å3": {"Nb": 15.1, "Cu": 13.5, "Zn": 12.3}}, "structure": {"cell": {"a": 2.737, "c": 7.27}, "sites": [["Nb", "1a", 0, 0, 0], ["Cu", "2h", 0.5, 0.5, 0.2731], ["Zn", "1b", 0, 0, 0.5]], "relaxed_in": "r²SCAN", "starting_structure": "a calculated one from the Alexandria database"}, "ground_state": {"method": "r²SCAN", "program": "our DFT code", "energy_above_hull_meV_per_atom": 69, "magnetic_order": "none"}, "run_times": {"this_property": ["Our DFT code, r²SCAN single point with Bader charges (4 atoms, 3,888 k-points): 24 s on 4 vCPUs (AMD EPYC)."]}}